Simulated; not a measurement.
{"material": "amorphous Hf₅₁Al₃₆Zr₁₃ oxide", "family": "amorphous high-κ oxides", "design": {"base": "Hf", "second": "Al", "second_percent": 36, "third": "Zr", "third_percent": 13, "fourth": null, "fourth_percent": 0, "nitrogen": 0}, "nominal_atomic_percent": {"Al": 12.77, "Hf": 18.09, "O": 64.54, "Zr": 4.61}, "method": "One cell of this glass, which learned potentials quenched from the melt and DFT then relaxed. One cell's values scatter about the glass's. Springs kept the hot anions from pairing. So fast a quench leaves more disorder than a real glass has, and the composition may really crystallise or unmix. VASP then calculated the cells in r²SCAN+rVV10 at one k-point, without spin. A learned potential proposes how the ions follow a strain or a field, and directions in which it slides are pinned. That can leave one cell's modulus a fifth too high. The moduli are Voigt's averages, an upper bound. Neighbours are counted within 1.32 times the cation's usual distance to its three nearest anions, and their means are over the cations. The mean bond length averages each kind of bond's median. The formation energy is from the elements' crystals and molecules, with no correction. The electrons' responses are plain r²SCAN's. The spectrum is of independent electrons on a finer mesh, with the empty bands raised by HSE06's shift. Tauc's line is fitted where α is 30,000 to 200,000 per cm, and no gap is given where it ends well below the cells' lowest transitions. The index is at 633 nm, from ε∞ in a finite field, with that spectrum's dispersion.", "check_against_measurements": {"summary": "Against measurements on dense films and bulk glasses of oxides and oxynitrides, this method's mean error, and its root-mean-square error in a change, were: density 1% low and 5% (45 cases); Young's modulus 18% low and 21% (29 cases); index 1% high and 3% (34 cases); dielectric constant κ 3% low and 37% (76 cases); Tauc gap 13% low and 23% (31 cases, and 1 with no value). Over amorphous materials of all sorts, they were 1% high and 2% for 50 bond lengths, and 1% high and 13% for 53 coordination numbers. No formation energy or thermal conductivity was compared.", "properties": {"density": {"bar": "met", "least_change_taken_as_resolved": "12%"}, "Young's modulus": {"bar": "missed, with an error in a change of 21% (23% among films), against a bar of 11% and 64% for predicting no change", "least_change_taken_as_resolved": "26%"}, "refractive index": {"bar": "missed, with an error in a change of 4.1% among films, against a bar of 3.5% and 19% for predicting no change", "least_change_taken_as_resolved": "7%"}, "dielectric constant κ": {"bar": "missed, with an error in a change of 37% (45% among films), against a bar of 15% and 90% for predicting no change", "least_change_taken_as_resolved": "57%"}, "Tauc gap": {"bar": "missed, with an error in a change of 23%, against a bar of 9% and 39% for predicting no change", "least_change_taken_as_resolved": "26%"}, "mean bond length": {"bar": "missed, with an error in a change of 2.7% among films, against a bar of 2% and 22% for predicting no change", "least_change_taken_as_resolved": "4%"}, "mean coordination number": {"bar": "missed, with an error in a change of 13% (15% among films), against a bar of 10% and 69% for predicting no change", "least_change_taken_as_resolved": "17%"}}}, "atoms_in_the_cell": {"Al": 12, "Hf": 18, "O": 64, "Zr": 5}, "density_g_per_cm3": 7.021, "youngs_modulus_gpa": 135.222, "mean_coordination": 5.714, "mean_bond_length_angstrom": 2.027, "formation_energy_ev_per_atom": -3.533, "static_dielectric_constant": 16.337, "refractive_index": 1.982, "tauc_gap_ev": 5.507, "bulk_modulus_gpa": 114.839, "shear_modulus_gpa": 51.859, "electronic_dielectric_constant": 3.827, "hse06_gap_between_levels_at_gamma_ev": 5.42, "failures": [], "structure_from_the_learned_potential": {"cubic_cell_side_angstrom": 10.62, "positions_angstrom": {"Al": [[6.047, 7.345, 5.295], [7.546, 2.286, 2.32], [7.57, 5.059, 6.037], [2.805, 7.719, 0.543], [10.282, 0.885, 2.188], [9.327, 3.325, 4.083], [4.309, 7.474, 8.136], [4.807, 2.118, 0.939], [7.203, 6.878, 0.894], [3.291, 3.083, 3.058], [7.911, 9.909, 1.888], [3.423, 5.767, 5.468]], "Hf": [[0.392, 0.155, 8.416], [5.574, 0.229, 4.148], [9.116, 7.148, 3.58], [2.322, 10.448, 2.582], [6.172, 9.862, 7.016], [10.413, 8.248, 0.638], [1.913, 8.742, 6.228], [4.886, 7.933, 2.682], [1.198, 6.183, 9.094], [1.388, 5.932, 2.652], [3.999, 4.047, 8.683], [10.099, 3.2, 8.401], [8.961, 10.306, 5.284], [7.386, 1.809, 9.574], [5.942, 9.374, 10.365], [1.794, 2.801, 0.369], [6.933, 5.235, 9.127], [0.16, 5.302, 5.65]], "O": [[0.386, 4.873, 7.61], [7.968, 6.047, 7.486], [3.709, 2.637, 10.239], [0.525, 3.445, 4.699], [9.405, 1.624, 4.981], [3.418, 4.492, 6.741], [9.016, 4.179, 5.718], [6.308, 0.6, 8.465], [3.903, 2.182, 7.673], [0.121, 10.109, 6.365], [4.718, 9.247, 8.614], [2.309, 9.398, 4.457], [8.791, 7.361, 1.508], [1.975, 3.978, 2.097], [9.642, 10.027, 1.483], [8.239, 9.211, 7.008], [7.189, 0.619, 2.835], [4.976, 5.871, 8.685], [1.817, 6.06, 4.704], [7.577, 3.682, 3.414], [4.734, 6.522, 4.466], [6.036, 4.227, 5.805], [10.278, 9.183, 9.363], [9.905, 6.751, 9.559], [1.805, 9.16, 1.069], [7.441, 5.241, 0.317], [4.779, 3.666, 2.037], [0.287, 7.638, 2.777], [10.052, 5.276, 3.493], [5.793, 7.825, 6.929], [9.744, 7.068, 5.568], [6.922, 7.589, 9.844], [3.11, 6.941, 2.255], [7.36, 6.29, 4.737], [2.319, 4.589, 9.62], [9.315, 1.276, 8.884], [5.89, 3.447, 9.107], [4.741, 0.435, 0.035], [3.285, 7.263, 6.627], [5.394, 2.219, 4.106], [9.322, 2.313, 2.404], [1.794, 1.065, 9.554], [7.124, 0.334, 5.567], [3.802, 4.293, 4.298], [6.14, 6.34, 2.285], [4.476, 8.249, 0.652], [0.677, 1.974, 7.266], [4.291, 9.926, 2.828], [3.428, 1.603, 2.04], [2.32, 10.052, 7.672], [8.632, 9.136, 3.718], [7.512, 10.59, 0.156], [0.533, 0.35, 3.634], [6.639, 8.703, 1.651], [2.831, 7.399, 9.347], [2.786, 1.989, 4.581], [1.113, 1.22, 1.377], [6.641, 2.335, 0.815], [4.698, 0.238, 6.004], [0.09, 3.405, 10.206], [1.222, 6.651, 0.567], [0.72, 7.444, 7.424], [5.972, 8.786, 4.353], [8.206, 3.586, 8.667]], "Zr": [[9.323, 7.644, 7.787], [5.776, 4.685, 3.486], [3.659, 0.609, 8.899], [4.4, 2.782, 5.772], [0.91, 1.586, 5.294]]}}, "structure_relaxed_by_dft": {"cubic_cell_side_angstrom": 10.586, "positions_angstrom": {"Al": [[6.034, 7.321, 5.287], [7.545, 2.302, 2.32], [7.541, 5.02, 6.033], [2.799, 7.674, 0.546], [10.252, 0.885, 2.197], [9.335, 3.368, 4.065], [4.293, 7.452, 8.118], [4.808, 2.128, 0.934], [7.178, 6.851, 0.885], [3.281, 3.079, 3.033], [7.899, 9.867, 1.88], [3.404, 5.747, 5.452]], "Hf": [[0.39, 0.153, 8.385], [5.567, 0.255, 4.096], [9.059, 7.114, 3.559], [2.316, 10.412, 2.589], [6.154, 9.845, 6.958], [10.385, 8.224, 0.636], [1.892, 8.7, 6.206], [4.867, 7.901, 2.681], [1.185, 6.152, 9.071], [1.379, 5.904, 2.64], [3.983, 4.027, 8.658], [10.048, 3.183, 8.354], [8.95, 10.283, 5.236], [7.351, 1.796, 9.538], [5.926, 9.336, 10.325], [1.781, 2.788, 0.352], [6.908, 5.221, 9.107], [0.165, 5.322, 5.662]], "O": [[0.399, 4.844, 7.601], [7.935, 6.035, 7.462], [3.696, 2.609, 10.198], [0.56, 3.465, 4.72], [9.382, 1.647, 4.974], [3.397, 4.478, 6.725], [9.007, 4.177, 5.727], [6.269, 0.603, 8.414], [3.858, 2.172, 7.65], [0.127, 10.07, 6.343], [4.704, 9.216, 8.587], [2.317, 9.343, 4.435], [8.759, 7.35, 1.491], [1.955, 3.959, 2.086], [9.626, 10.004, 1.465], [8.203, 9.207, 6.972], [7.2, 0.628, 2.82], [4.95, 5.852, 8.678], [1.808, 6.064, 4.689], [7.565, 3.687, 3.424], [4.722, 6.494, 4.462], [6.008, 4.191, 5.813], [10.229, 9.149, 9.323], [9.868, 6.726, 9.538], [1.803, 9.115, 1.077], [7.429, 5.204, 0.332], [4.755, 3.695, 2.005], [0.273, 7.601, 2.776], [10.003, 5.238, 3.493], [5.772, 7.802, 6.916], [9.699, 7.086, 5.536], [6.914, 7.544, 9.794], [3.105, 6.901, 2.252], [7.331, 6.25, 4.729], [2.304, 4.557, 9.606], [9.276, 1.265, 8.844], [5.863, 3.424, 9.101], [4.747, 0.432, 0.041], [3.272, 7.232, 6.615], [5.382, 2.249, 4.048], [9.321, 2.334, 2.402], [1.772, 1.043, 9.553], [7.113, 0.34, 5.512], [3.774, 4.273, 4.291], [6.145, 6.324, 2.289], [4.471, 8.192, 0.641], [0.686, 1.958, 7.253], [4.283, 9.893, 2.799], [3.45, 1.595, 2.034], [2.317, 10.013, 7.649], [8.582, 9.104, 3.677], [7.497, 10.554, 0.146], [0.494, 0.312, 3.651], [6.615, 8.677, 1.641], [2.811, 7.375, 9.315], [2.772, 1.96, 4.53], [1.134, 1.221, 1.421], [6.635, 2.334, 0.821], [4.69, 0.306, 5.953], [0.067, 3.393, 10.164], [1.218, 6.615, 0.573], [0.704, 7.386, 7.385], [5.943, 8.769, 4.357], [8.157, 3.579, 8.608]], "Zr": [[9.268, 7.636, 7.77], [5.752, 4.662, 3.486], [3.648, 0.602, 8.882], [4.378, 2.751, 5.752], [0.906, 1.589, 5.281]]}}, "run_times": ["melt and quench on the learned potential PET-MAD-S 1.6 (with VASP's single points, to correct its pressure), 6 runs (99 to 101 atoms): 4,683 to 7,571 s each on 4 vCPUs (AMD EPYC).", "r²SCAN+rVV10 relaxation in VASP, 6 runs (99 to 101 atoms): 208 to 364 s each on 16 vCPUs (AMD EPYC, Intel Xeon).", "r²SCAN response to a field in VASP, 4 runs (99 to 101 atoms): 1,119 to 1,596 s each on 16 vCPUs (AMD EPYC).", "r²SCAN+rVV10 force constants in VASP, 4 runs (99 to 101 atoms): 543 to 737 s each on 16 vCPUs (AMD EPYC).", "r²SCAN+rVV10 elastic constants in VASP, 6 runs (99 to 101 atoms): 665 to 1,148 s each on 16 vCPUs (AMD EPYC, Intel Xeon).", "HSE06 levels in VASP, 4 runs (99 to 101 atoms): 170 to 368 s each on 16 vCPUs (AMD EPYC, Intel Xeon).", "r²SCAN optical spectrum in VASP, 4 runs (99 to 101 atoms): 454 to 748 s each on 16 vCPUs (AMD EPYC)."]}